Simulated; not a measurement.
{"formula": "K2Zn(SeO4)2·6H2O", "space_group": "P2_1/c", "property": "refractive index and optical absorption", "method": {"name": "r²SCAN by independent particles, moved to HSE06's gap, without excitons, local fields, phonons or spin–orbit coupling", "program": "dft", "known_error": "In our tests on 54 crystals with direct gaps over 1.2 eV, it missed the refractive index measured below the gap by 3% on average, while Abbe numbers were about a quarter too high, and absorption near the edge was often only half the measured."}, "notes": ["The onsets share the error of HSE06's gap. In our tests on 19 crystals other than halides to which it gave over 6 eV, HSE06 missed the measured gap, mostly an edge of absorption, by 0.65 eV on average, and was usually too narrow.", "The remaining notes are on the crystal's structure and ground state.", "The gap in r²SCAN is typically 20 to 30% too narrow, by our tests."], "structure": {"cell": {"a": 6.276, "b": 12.31, "c": 9.136, "beta": 103.8}, "sites": [["K", "4e", 0.3403, 0.1619, 0.639], ["Zn", "2a", 0, 0, 0], ["H", "4e", 0.0048, 0.1885, 0.8594], ["H", "4e", 0.0732, 0.5991, 0.7646], ["H", "4e", 0.0982, 0.1229, 0.2516], ["H", "4e", 0.3173, 0.0834, 0.2133], ["H", "4e", 0.3333, 0.6396, 0.5278], ["H", "4e", 0.3344, 0.5558, 0.3978], ["Se", "4e", 0.2766, 0.6334, 0.0856], ["O", "4e", 0.0329, 0.6742, 0.104], ["O", "4e", 0.0358, 0.1141, 0.8309], ["O", "4e", 0.1694, 0.111, 0.1685], ["O", "4e", 0.2544, 0.5683, 0.926], ["O", "4e", 0.2937, 0.5646, 0.4946], ["O", "4e", 0.3913, 0.5517, 0.2254], ["O", "4e", 0.4397, 0.7394, 0.0907]], "relaxed_in": "r²SCAN", "starting_structure": "a calculated one from the Materials Project"}, "values": {"refractive_index_at_long_wavelengths": 1.55, "electronic_permittivity": 2.39, "refractive_index_at_589_nm": 1.56, "refractive_index_at_589_nm_by_polarisation": {"perpendicular to the bc plane": 1.55, "along b": 1.56, "along c": 1.56}, "birefringence_at_long_wavelengths": 0.011, "birefringence_at_589_nm": 0.011, "abbe_number": 64, "onset_of_direct_absorption_at_1_per_μm_eV": 6.92, "onset_above_band_gap_eV": 0.87, "onset_of_direct_absorption_at_10_per_μm_eV": 7.39, "direct_absorption_at_589_nm_per_μm": 0, "efficiency_of_an_ideal_solar_cell_0.5_μm_thick_by_direct_absorption_percent": 0.0}, "measured": ["Measured: size of the birefringence 0.0214 (monoclinic Tutton's salt, single crystal, at 589 nm)."], "ground_state": {"method": "r²SCAN", "program": "dft", "energy_above_hull_meV_per_atom": 0, "magnetic_order": "none"}, "notes_on_the_results": {"notes": ["Every transition is moved up by 1.41 eV, which makes the least direct gap 6.07 eV, as in HSE06. The band gap in HSE06 is 6.05 eV, and without phonons nothing is absorbed between the two.", "The transition across r²SCAN's least direct gap, at Γ, is forbidden or nearly so: its Kane energy 2|p|²/m is under 0.01 eV. The first transition at that point whose mean Kane energy is 1 eV or more lies 1.16 eV higher.", "Direct absorption that is under 1 per μm, but can still matter in a thick piece, begins at the least direct gap of 6.07 eV.", "Some polarisation reaches 1 per μm at 6.84 eV, and at 7.14 eV all of them do, a spread of 0.30 eV. The first polarisation lies along b and the last at 23° from a, 90° apart.", "Up to 13 eV, the mean ε₂, smoothed by 0.1 eV, has peaks of 1.9 at 8.5 eV, 2.7 at 10.2 eV and 2.4 at 11.6 eV."]}, "run_times": {"this_property": ["HSE06 single point with band energies (62 atoms, 12 k-points, bands at 6 k-points): 41 s on 32 vCPUs (Intel Xeon).", "r²SCAN single point with independent-particle optics (62 atoms, 24 k-points, 317 bands, k·p interpolation between the k-points): 83 s on 16 vCPUs (Intel Xeon).", "r²SCAN single point with independent-particle optics (62 atoms, 24 k-points, 1 k-point for the optics, 105 empty bands): 34 s on 16 vCPUs (Intel Xeon).", "Together these used 53 vCPU-minutes."]}}